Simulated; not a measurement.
{"formula": "ZrPtGe", "space_group": "Pnma", "property": "Bader charges", "method": {"name": "r²SCAN, with Bader's analysis of the density", "program": "our DFT code", "known_error": "In our tests on over 100 crystals, our DFT code's and VASP's mean charges of an element differed by 0.01 e in the median, and by about 0.3 e at most, in perchlorates, where our DFT code's match a calculation with all the electrons."}, "notes": ["A Bader charge is not an oxidation state: in a salt it's usually smaller, and in an alloy it also counts how the atoms share the space.", "Our own script averages the atoms' charges, and gives any maximum of the density on a bond between two like atoms of a non-metal or metalloid to those atoms.", "Electrons between the atoms, as in an electride, count as an atom's unless the density has a maximum there.", "The values leave out spin–orbit coupling.", "The remaining notes are on the crystal's structure and ground state.", "A real form can lie above another if it is made at high pressure or temperature. DFT can also misrank two forms, as r²SCAN puts rutile above anatase, and hcp Co above bcc."], "structure": {"cell": {"a": 6.694, "b": 3.987, "c": 7.699}, "sites": [["Zr", "4c", 0.0271, 0.25, 0.1831], ["Pt", "4c", 0.1443, 0.25, 0.5642], ["Ge", "4c", 0.2543, 0.25, 0.8791]], "relaxed_in": "r²SCAN", "starting_structure": "a measured one from the Crystallography Open Database"}, "values": {"mean_charges_e": {"Zr": 1.64, "Pt": -1.2, "Ge": -0.44}, "mean_basin_volumes_Å3": {"Zr": 13.9, "Pt": 21.0, "Ge": 16.4}}, "ground_state": {"method": "r²SCAN", "program": "our DFT code", "energy_above_hull_meV_per_atom": 58, "magnetic_order": "none"}, "notes_on_the_results": {"notes": ["The remaining notes are on the crystal's structure and ground state.", "The crystal lies 58 meV per atom above another structure of this formula, one built by analogy with a form of TiPtGe, in space group F-43m."]}, "run_times": {"this_property": ["Our DFT code, r²SCAN single point with Bader charges (12 atoms, 450 k-points): 15 s on 16 vCPUs (AMD EPYC)."]}}